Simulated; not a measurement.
{"formula": "ScAsO4", "space_group": "Cmcm", "property": "surface energy and band edges", "of": {"face": "(0 0 1)", "termination": "half a plane of Sc, with O at 0.28 Å beneath it as cut"}, "method": {"name": "r²SCAN on a slab, with HSE06 for the band edges that are marked so", "program": "dft", "known_error": "In our tests on ten faces, ionisation energies were on average 0.4 eV off in HSE06 and 0.8 in r²SCAN, and up to 1.1 and 1.7 too low (MgO), and seven faces' affinities 0.3 and 0.4 eV off on average, and up to 0.9 and 1.2; the surface energy is untested."}, "notes": ["The cut leaves half of one plane on each side, and a face that ends in a whole plane can have very different values.", "The cut breaks 13.1 Sc–O (2.03 to 2.17 Å) bonds per nm², for the two new faces together.", "The slab is bare and stoichiometric. A learned potential (PET-OMat) chose its cut and starting positions, from which r²SCAN relaxed it, with its middle held. A reconstruction may have been missed.", "The remaining notes are on the crystal's structure and ground state.", "The gap in r²SCAN is typically 20 to 30% too narrow, by our tests."], "caution": "Some of these results are doubtful; see the notes after them.", "values": {"surface_energy_J_per_m2": 1.04, "ionisation_energy_eV": 6.08, "electron_affinity_eV": 2.46, "ionisation_energy_hse06_eV": 6.88, "electron_affinity_hse06_eV": 1.88, "gap_at_face_eV": 3.62, "tensile_surface_stress_averaged_over_directions_N_per_m": -0.7, "outer_atoms_move_out_from_slab_middle_A": {"Sc": -0.4}}, "structure": {"cell": {"a": 5.533, "b": 8.27, "c": 6.686}, "sites": [["Sc", "4a", 0, 0, 0], ["As", "4c", 0, 0.3527, 0.25], ["O", "8f", 0, 0.2437, 0.0415], ["O", "8g", 0.248, 0.9737, 0.25]], "relaxed_in": "r²SCAN", "starting_structure": "a calculated one from the Alexandria database", "slab": {"atoms": 72, "thickness_A": 20.1, "surface_cell": {"a": 4.98, "b": 9.27, "gamma": 97.3}}}, "ground_state": {"method": "r²SCAN", "program": "dft", "energy_above_hull_meV_per_atom": 38, "magnetic_order": "none"}, "notes_on_the_results": {"notes": ["Relaxing moves O atoms by up to 1.2 Å, so the values are of a face that has rearranged, and may no longer end as it was cut.", "The surface stress isn't converged with thickness: a thinner slab gives -1.0 N/m.", "The remaining notes are on the crystal's structure and ground state.", "The crystal lies 38 meV per atom above another structure of this formula, one from the Materials Project in space group I4_1/amd."]}, "run_times": {"this_property": ["The learned potential PET-OMat, first guess at the structure, which DFT may not use (12 atoms): 9 s on 4 vCPUs (Intel Xeon).", "The learned potential PET-OMat, screening and relaxations of candidate slabs, 3 runs (at most 128 atoms): from 1.7 min (1 face) to 13 min (13 faces) on 16 vCPUs (AMD EPYC), summing to 20 min.", "r²SCAN relaxation in a fixed cell, 6 runs (cell with vacuum): from 26 s (48 atoms, 8 k-points, 6 steps) to 1.7 min (144 atoms, 4 k-points, 7 steps) on 16 vCPUs, summing to 5.2 min.", "r²SCAN single point, 9 runs (cell with vacuum): from 12 s (48 atoms, 10 k-points) to 36 s (144 atoms, 4 k-points) on 16 vCPUs (AMD EPYC), summing to 3.1 min.", "r²SCAN single point, 3 runs: from 10 s (12 atoms, 90 k-points) to 28 s (24 atoms, 60 k-points) on 4 vCPUs (Intel Xeon), summing to 63 s.", "r²SCAN single point with band energies, 3 runs (cell with vacuum): from 49 s (72 atoms, 15 k-points, bands at 22 k-points) to 83 s (144 atoms, 4 k-points, bands at 14 k-points) on 16 vCPUs (AMD EPYC), summing to 3.3 min.", "r²SCAN single point with band energies, 2 runs (12 atoms, bands at 1 k-point): 7 s (45 k-points) and 7 s (63 k-points) on 4 vCPUs (Intel Xeon).", "HSE06 single point with band energies (12 atoms, 45 k-points, bands at 1 k-point): 10 s on 16 vCPUs (AMD EPYC).", "HSE06 single point, 3 runs (cell with vacuum): from 69 s (48 atoms, 6 k-points) to 3.1 min (96 atoms, 4 k-points) on 16 vCPUs, summing to 6.2 min.", "Together these used 10 vCPU-hours.", "These runs were for 3 cuts of its faces together."]}}